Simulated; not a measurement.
{"formula": "Cs2Co2PtSe4", "space_group": "Fmmm", "property": "effective masses", "method": {"name": "r²SCAN+rVV10 without spin–orbit coupling or phonons, as the bare bands' conductivity masses, averaged over each edge's carriers at 300 K", "program": "The DFT code and BoltzTraP2 26.3.1", "known_error": "We have no test on magnets or on bands as narrow as its holes', whose masses depend strongly on the functional, and whose real carriers often hop as small polarons."}, "notes": ["A carrier's mass is the harmonic mean over directions.", "The distance to the next band is the least at one k-point, among the states within 0.1 eV of the edge.", "The moments are held in their order, which a real crystal may have lost at 300 K. Another order, even of nearly the same energy, can halve or double a heavy mass.", "Coordinates of k are in the reciprocal axes of the conventional cell.", "The remaining notes are on the crystal's structure and ground state.", "r²SCAN's large moments can open a gap in a chalcogenide or pnictide of Fe, Co or Ni that is really a metal, as FeSe is, though a real gap may also be over twice as wide.", "r²SCAN+rVV10 can choose the wrong magnetic order, or give one to a crystal that really has none."], "caution": "Some of these results are doubtful; see the notes after them.", "structure": {"cell": {"a": 6.207, "b": 10.809, "c": 14.385}, "sites": [["Cs", "8i", 0, 0, 0.3403], ["Co", "8e", 0.25, 0.25, 0], ["Pt", "4a", 0, 0, 0], ["Se", "16m", 0, 0.1745, 0.1105]], "relaxed_in": "r²SCAN+rVV10", "starting_structure": "a calculated one, made by putting other elements into a structure from the Materials Project or the Crystallography Open Database and relaxing it with the learned potential PET-OMat"}, "values": {"electron_mass_mₑ": 1.6, "electron_masses_by_direction_mₑ": {"along a": 0.87, "along b": 2.1, "along c": 4.0}, "electron_density_of_states_mass_mₑ": 2.6, "effective_density_of_conduction_states_at_300_K_per_cm3": 1.1e+20, "conduction_bottom_at": "near k = (0.4, 0.42, 1)", "distance_to_the_next_conduction_band_of_its_spin_eV": 0.56, "hole_mass_mₑ": 5.1, "hole_masses_by_direction_mₑ": {"along b": 2.5, "along a": 6.2, "along c": 38}, "hole_density_of_states_mass_mₑ": 7.6, "effective_density_of_valence_states_at_300_K_per_cm3": 5.3e+20, "valence_top_at": "near k = (0.46, 0.55, 0)", "distance_to_the_next_valence_band_of_its_spin_eV": 0.23}, "ground_state": {"method": "r²SCAN+rVV10", "program": "dft", "energy_above_hull_meV_per_atom": 58, "magnetic_order": "antiferromagnetic"}, "notes_on_the_results": {"notes": ["HSE06 puts the valence top near k = (0.2, 1, 0.33), so the holes' masses may differ from these.", "The gap of these bands, 0.70 eV, is well under HSE06's, 1.80, but HSE06 can overstate the gaps of such compounds, so either may be the nearer."]}, "run_times": {"this_property": ["r²SCAN+rVV10 single point with band energies, 6 runs (9 atoms, 192 k-points, spin-polarised): from 26 s (bands at 2 k-points) to 98 s (bands at 320 k-points) on 16 vCPUs (Intel Xeon), summing to 5.4 min.", "BoltzTraP2, band interpolation and Boltzmann transport (9 atoms, 10 bands, 593 irreducible k-points): 9 s on 4 vCPUs (AMD EPYC).", "Together these used 86 vCPU-minutes."]}}